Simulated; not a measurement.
{"property": "adsorption energy", "adsorbate": "ZnEt2", "adsorbate_name": "diethylzinc", "adsorbate_formula": "C4H10Zn", "surface": "TiN(111), with a full layer of O in the places of the next N", "series": ["Adsorption of ZnEt2 on TiN(111), changing how the surface is ended"], "definition": "The energy of the slab with one adsorbate, less those of the relaxed clean slab and the free adsorbate, so that a negative one means binding. It has no zero-point, thermal or spin–orbit term.", "method": "Plane-wave PAW DFT, with a dipole correction and Gaussian smearing of 0.2 eV, extrapolated to none. r²SCAN+rVV10 relaxed the slabs at a cutoff of 570 eV with a shifted 2×2 mesh, and their energies are single points with a shifted 3×3 mesh. rev-vdW-DF2 and vdW-DF2 each relaxed the lowest structure and its references again, with no search of its own (so a looser form may be lower in it) and with the slab scaled to its own lattice, at 510 eV (570 for vdW-DF2). The free adsorbate is in a box, at Γ with 0.01 eV of smearing, relaxed from a conformer that the learned potential OrbMol chose. The DFT code's cutoffs are the middle of a smooth edge, and its single points have its search for lower electronic states. The slab's runs have no spin.", "slab": "The slab was cut from the bulk crystal, with 7 atomic layers, of which 4 are Ti. The lowest 3 are held at the bulk's places. A held layer of O covers its back. Its pattern was then repeated in a wider cell. Its cell has 76 Ti, 57 N and 38 O, and one adsorbate on one side, which is 0.68 per nm².", "search": "The learned potential PET-MAD with D3 and another learned potential proposed poses from 240 starts and 48 further moves. DFT took a few steps in 10 trials, and went on to relax 4. The search was for the whole molecule, and didn't look for its reactions, whose products may lie much lower. Starts were put in contact, so a barrier may lie between the gas and a structure here.", "known_errors": "This sort of face wasn't checked against measurements. On others r²SCAN+rVV10 mostly bound small adsorbates too strongly, with mean errors of 23% for atoms, radicals and CO on bare metals, 31% for other molecules there and 41% on bare conducting compounds. Against the RPA on its own structures, on Cu, Ru, Mo and TiN, r²SCAN+rVV10 bound molecules more strongly by 0.42 eV on average (44%, in 38 cases), and atoms and radicals by 0.45 eV (12%, in 17). rev-vdW-DF2 did so by 21% and 13%. In 70 random cases, two searches that were at least as thorough as this one differed by over 0.05 eV in five (by up to 1.2 eV, or about 50%), and in a sixth only one of them found a minimum with the molecule whole. So a lower structure is missed in a few per cent or more. In 25 cases, 1.3 to 2 times the area moved the energy by 0.02 eV on average (1%), and 0.19 at most. On ten metallic faces two more held layers moved CO's and O's energies by 0.06 eV on average (2%), and by 0.13 at most.", "notes": ["The full, ordered layer is an idealised ending."], "adsorption_energy_eV": {"r²SCAN+rVV10": -0.54, "rev-vdW-DF2": -0.48, "vdW-DF2": -0.51}, "agreement": "The 3 functionals agree on the sign. They span 0.06 eV, or 11% of r²SCAN+rVV10's value.", "log10_of_the_desorption_rate_per_s": {"about": "Only an estimate, which takes the binding energy for the barrier. Its prefactor of 1e16 per second is assumed, and could be off by two or three powers of ten. Each 0.1 eV of error in the energy is about another, and r²SCAN+rVV10 mostly binds too strongly, so the true rate is probably higher, and may lie outside the range. A reaction may come first.", "150 °C": {"r²SCAN+rVV10": 10, "range_over_the_functionals": [10, 10]}, "300 °C": {"r²SCAN+rVV10": 11, "range_over_the_functionals": [11, 12]}}, "in_r²SCAN+rVV10": {"geometry": {"about": "A bond here is a distance within 0.4 Å of the sum of two covalent radii, or 0.3 Å with H.", "binding": "No atom of it is within bonding distance of the surface, and it has no ordinary hydrogen bond.", "pair_that_comes_nearest_to_a_bond_ang": {"adsorbate Zn to surface Ti": 4.08}, "height_of_its_lowest_Zn_over_the_outermost_O_ang": 2.94, "its_most_changed_bonds_free_and_adsorbed_ang": {"Zn–C": [[1.93, 1.94], [1.93, 1.939]]}, "largest_move_in_the_slab_but_for_H_ang": {"O": 0.02}, "shortest_distance_to_its_periodic_images_ang": 5.59}, "parts_of_the_energy_eV": {"straining_the_slab": 0.0, "straining_the_adsorbate": 0.01, "between_its_periodic_images_without_the_slab": 0.0, "joining_the_two_in_those_shapes": -0.55}, "rVV10's_term_within_the_whole_eV": -0.4, "bader_charges_e": {"net_on_the_adsorbate's_atoms": 0.1}, "dipole_of_the_free_adsorbate_debye": 0.04, "work_function_clean_and_covered_eV": [5.63, 5.45], "d_band_centre_of_the_clean_site_from_the_fermi_level_eV": {"Ti": 0.69}, "structure": {"about": "In Å, from the slab's nearest atom, with z along the outward normal.", "cell_ang": [[13.02, 0.0, 0.0], [-6.51, 11.276, 0.0], [0.0, 0.0, 33.0]], "adsorbate": ["Zn 0.95 2.82 2.94", "C -1.25 4.73 3.04", "C 0.27 4.64 3.03", "H -1.60 5.77 3.03", "H -1.70 4.23 2.17", "H -1.68 4.26 3.93", "H 0.69 5.10 3.93", "H 0.69 5.20 2.19", "C 3.18 0.94 3.10", "C 1.65 1.01 3.02", "H 3.56 1.40 4.02", "H 3.54 -0.09 3.09", "H 3.66 1.46 2.27", "H 1.29 0.46 2.15", "H 1.20 0.53 3.89"], "nearest_atoms_of_the_slab": ["O 0.00 0.00 0.00", "O -3.08 4.15 0.00", "O 2.40 1.79 0.00", "O 2.06 4.75 0.00", "O -0.68 5.94 0.00", "O 5.14 0.60 0.00", "O -0.33 2.97 0.02", "O 2.74 -1.18 0.00", "Ti 0.35 4.55 -0.93", "O 4.80 3.56 0.00", "Ti 0.69 1.58 -0.94", "Ti 3.43 0.39 -0.92", "Ti -2.04 2.77 -0.93", "O 1.72 7.71 0.00", "Ti -2.39 5.74 -0.92", "Ti 1.04 -1.38 -0.92", "Ti 3.09 3.36 -0.93", "O -3.42 7.12 0.00", "O -2.74 1.19 0.00", "Ti 2.75 6.33 -0.92"]}}, "as_the_other_functionals_relaxed_it": {"rev-vdW-DF2": {"lattice_longer_by_percent": 0.1, "distance_from_its_Zn_to_Ti_ang": 4.18}, "vdW-DF2": {"lattice_longer_by_percent": 2.5, "distance_from_its_H_to_Ti_ang": 3.34}}, "orbital_levels_from_the_vacuum_eV": {"about": "An empty level within 1.2 eV of the vacuum is left out.", "r²SCAN+rVV10": {"free_adsorbate": {"highest_filled": -5.64}}}, "runs_below": "They are those on the slab with its adsorbate, and any that ran out of memory. The references' had like inputs, and are left out with their warnings. The first steps were stopped after six on purpose, which the DFT code can call a failure.", "run_times": ["run in the DFT code that needed more memory, 11 runs: 34 to 411 s each on 8 vCPUs (AMD EPYC).", "relaxations with a learned potential, and not DFT (186 atoms): 36 s on one shared H100.", "search for poses with the learned potential PET-MAD-S 1.6.0 and D3 (186 atoms): 2,020 s on 16 vCPUs (AMD EPYC).", "r²SCAN+rVV10 first steps from several poses in the DFT code, 3 runs (186 atoms): 997 to 2,141 s each on 16 vCPUs (AMD EPYC).", "r²SCAN+rVV10 relaxation, 4 runs (186 atoms): 224 to 301 s each on 16 vCPUs (AMD EPYC, Intel Xeon).", "r²SCAN+rVV10 single point, 5 runs (186 atoms): 545 to 858 s each on 32 vCPUs (AMD EPYC).", "rev-vdW-DF2 relaxation (186 atoms): 556 s on 16 vCPUs (AMD EPYC).", "rev-vdW-DF2 single point (186 atoms): 199 s on 32 vCPUs (Intel Xeon).", "vdW-DF2 relaxation (186 atoms): 551 s on 16 vCPUs (AMD EPYC).", "vdW-DF2 single point (186 atoms): 216 s on 32 vCPUs (Intel Xeon).", "run in the DFT code that needed more memory: 967 s on 16 vCPUs (AMD EPYC)."]}